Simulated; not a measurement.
{"formula": "CoSi", "space_group": "P2_13", "property": "phonon spectrum", "method": {"name": "harmonic phonons by finite displacements in r²SCAN", "program": "The DFT code for the forces and phonopy 4.13 for the interpolation, with our own scripts for the force constants and sums", "known_error": "In our tests on crystals that r²SCAN makes metals without moments, the entropy at 298 K was typically 2% from the measured one and at worst 13% too low (13 crystals), the highest optical frequency at Γ, without any longitudinal shift, typically 4% and at worst 14% (14), and the zone's boundary wasn't tested."}, "notes": ["The force constants are from frozen waves at 4 distinct wavevectors, on a superlattice that is at least 8 Å across.", "The electrons are smeared by 0.15 eV, which weakens any anomaly that comes from the Fermi surface.", "On a superlattice under 10 Å across the displacements may be off by 5% or more, since it has few of the long waves on which they rest.", "The sums over the modes are given whether or not the crystal survives to each temperature, and leave out anharmonicity, thermal expansion and the electrons' part.", "The k-points can move a metal's low modes far: in our tests a denser mesh raised one by half in one metal, and made a large imaginary one real in another.", "An instability that the Fermi surface causes between the calculated wavevectors could be missed, as could a weak one to a uniform strain.", "The Debye temperature is that of a Debye spectrum with the same mean frequency, and can lie far from the usual one, which rests on the sound waves.", "The dispersion's lines are in the reciprocal axes of the conventional cell, and run from Γ up to the wave that doubles the primitive cell. A point with * is interpolated, which is least sure for the lowest branches, and can make a real mode imaginary. On a superlattice under 10 Å across, a low mode with * can be off by half or more, as one was in our test of HfVGe."], "caution": "Some of these results are doubtful; see the notes after them.", "values": {"has_imaginary_modes": false, "highest_frequency_cm-1": 460, "optical_frequencies_at_gamma_cm-1": [204, 224, 224, 239, 239, 239, 261, 261, 261, 327, 327, 327, 330, 330, 367, 367, 367, 381, 441, 441, 441], "frequencies_at_zone_boundary_cm-1": {"X": [154, 154, 160, 160, 202, 202, 229, 229, 247, 247, 272, 272, 308, 308, 321, 321, 349, 349, 385, 385, 408, 408, 459, 459], "M": [170, 170, 186, 186, 205, 205, 212, 212, 252, 252, 285, 285, 290, 290, 311, 311, 347, 347, 391, 391, 422, 422, 452, 452], "R": [192, 192, 192, 192, 203, 203, 203, 203, 274, 274, 274, 274, 285, 285, 285, 285, 364, 364, 364, 364, 449, 449, 449, 449]}, "dispersion_cm-1": {"(ζ, 0, 0)": {"ζ = 0": [0, 0, 0, 204, 224, 224, 239, 239, 239, 261, 261, 261, 327, 327, 327, 330, 330, 367, 367, 367, 381, 441, 441, 441], "ζ = 1/8*": [41, 43, 71, 204, 222, 226, 230, 236, 241, 256, 258, 271, 320, 326, 328, 328, 339, 360, 368, 373, 384, 434, 443, 449], "ζ = 1/4*": [81, 85, 136, 201, 209, 217, 217, 240, 244, 251, 262, 272, 315, 321, 324, 329, 346, 353, 374, 380, 391, 426, 448, 456], "ζ = 3/8*": [119, 124, 185, 185, 189, 207, 211, 237, 245, 261, 262, 271, 312, 313, 319, 326, 348, 349, 381, 384, 399, 417, 454, 460], "ζ = 1/2": [154, 154, 160, 160, 202, 202, 229, 229, 247, 247, 272, 272, 308, 308, 321, 321, 349, 349, 385, 385, 408, 408, 459, 459]}, "(ζ, ζ, 0)": {"ζ = 0": [0, 0, 0, 204, 224, 224, 239, 239, 239, 261, 261, 261, 327, 327, 327, 330, 330, 367, 367, 367, 381, 441, 441, 441], "ζ = 1/8*": [53, 59, 103, 203, 220, 223, 229, 234, 242, 249, 259, 276, 315, 323, 326, 336, 337, 359, 370, 376, 386, 432, 443, 452], "ζ = 1/4*": [102, 115, 187, 197, 201, 211, 222, 225, 242, 254, 259, 281, 301, 310, 320, 334, 341, 355, 379, 385, 399, 426, 448, 458], "ζ = 3/8*": [145, 165, 178, 192, 195, 211, 217, 230, 250, 254, 272, 283, 290, 294, 314, 321, 345, 351, 387, 390, 414, 423, 451, 456], "ζ = 1/2": [170, 170, 186, 186, 205, 205, 212, 212, 252, 252, 285, 285, 290, 290, 311, 311, 347, 347, 391, 391, 422, 422, 452, 452]}, "(ζ, ζ, ζ)": {"ζ = 0": [0, 0, 0, 204, 224, 224, 239, 239, 239, 261, 261, 261, 327, 327, 327, 330, 330, 367, 367, 367, 381, 441, 441, 441], "ζ = 1/8*": [67, 67, 126, 203, 215, 223, 230, 230, 243, 244, 259, 279, 311, 318, 334, 334, 335, 359, 372, 377, 389, 431, 443, 454], "ζ = 1/4*": [126, 128, 191, 197, 212, 213, 217, 232, 247, 248, 257, 280, 298, 308, 315, 323, 340, 358, 380, 384, 408, 429, 447, 460], "ζ = 3/8*": [172, 174, 181, 199, 200, 205, 209, 226, 260, 261, 279, 279, 289, 294, 294, 301, 347, 355, 375, 379, 431, 437, 453, 458], "ζ = 1/2": [192, 192, 192, 192, 203, 203, 203, 203, 274, 274, 274, 274, 285, 285, 285, 285, 364, 364, 364, 364, 449, 449, 449, 449]}}, "density_of_states": {"bin_width_cm-1": 25, "percent_of_modes": [0, 0, 0, 1, 1, 2, 5, 9, 10, 8, 10, 9, 9, 7, 4, 9, 5, 4, 7]}, "mean_frequency_cm-1": 291, "mean_frequency_by_element_cm-1": {"Co": 240, "Si": 343}, "debye_temperature_of_the_mean_frequency_K": 559, "widest_gap_cm-1": 0, "zero_point_energy_meV_per_atom": 54.2, "vibrational_free_energy_meV_per_atom": {"50 K": 54, "100 K": 53, "200 K": 45, "298 K": 29, "600 K": -61, "1000 K": -238}, "vibrational_entropy_J_per_K_mol_atoms": {"50 K": 0.5, "100 K": 3.4, "200 K": 12.3, "298 K": 20.0, "600 K": 35.9, "1000 K": 48.3}, "isochoric_heat_capacity_J_per_K_mol_atoms": {"50 K": 1.5, "100 K": 8.0, "200 K": 17.4, "298 K": 21.0, "600 K": 23.9, "1000 K": 24.5}, "isochoric_specific_heat_at_298_K_J_per_g_K": 0.483, "mean_on_site_force_constant_N_per_m": {"Co": 218, "Si": 206}, "rms_displacement_along_one_axis_at_298_K_Å": {"Co": 0.057, "Si": 0.061}, "rms_displacement_along_one_axis_at_0_K_Å": {"Co": 0.036, "Si": 0.044}}, "measured": ["Measured: Debye temperature 625 K (single crystal, from elastic constants, from measured low-temperature elastic constants).", "Measured: heat capacity 10.6 cal/(mol K) (293 K).", "Measured: heat capacity 22.2 J/(K·mol of atoms) (293 K).", "Measured: highest zone-centre phonon 423.4 cm⁻¹ (B20 cubic, single crystal, 40 K, inelastic neutron scattering).", "Measured: highest zone-centre phonon 420 cm⁻¹ (single crystal, infrared reflectivity).", "Measured: standard entropy 42.7 J/(mol K) (298 K).", "Measured: standard entropy 10.3 cal/(mol K) (single crystal, 298 K)."], "structure": {"cell": {"a": 4.383}, "sites": [["Co", "4a", 0.1043, 0.1043, 0.1043], ["Si", "4a", 0.4065, 0.4065, 0.4065]], "relaxed_in": "r²SCAN", "starting_structure": "a measured one from the Crystallography Open Database"}, "ground_state": {"method": "r²SCAN", "program": "dft", "energy_above_hull_meV_per_atom": 0, "magnetic_order": "none"}, "notes_on_the_results": {"notes": ["The zone's boundary is listed only where a wave doubles the cell. The softest mode there has 71% of its kinetic energy on Co and 29% on Si, and moves the atoms mostly across the wavevector.", "The spectrum has no gap wider than 6 cm⁻¹.", "It's calculated as a metal, without LO–TO splitting, so if the real crystal has a gap, the top of each band of modes may be too low.", "The remaining notes are on the crystal's structure and ground state.", "Learned potentials relaxed some other structures of this formula and put them higher, and DFT didn't calculate them, so one may still be lower."]}, "run_times": {"this_property": ["r²SCAN single point (8 atoms, 1,024 k-points): 12 s on 4 vCPUs (Intel Xeon).", "r²SCAN single point, 20 runs: from 18 s (8 atoms, 1,024 k-points) to 2.0 min (16 atoms, 8×8×8 k-mesh) on 16 vCPUs, summing to 20 min.", "phonopy, phonon spectrum and thermal properties from given force constants (8 atoms): 2 s on 4 vCPUs (Intel Xeon).", "phonopy, phonon density of states from given force constants (8 atoms): 1 s on 4 vCPUs (Intel Xeon).", "phonopy, phonon dispersion from given force constants (8 atoms): 1 s on 4 vCPUs (Intel Xeon).", "Together these used 5.4 vCPU-hours."]}}